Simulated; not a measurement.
{"formula": "VGeAs", "space_group": "P4/nmm", "property": "Bader charges", "method": {"name": "r²SCAN, with Bader's analysis of the density", "program": "our DFT code", "known_error": "In our tests on over 100 crystals, our DFT code's and VASP's mean charges of an element differed by 0.01 e in the median, and by about 0.3 e at most, in perchlorates, where our DFT code's match a calculation with all the electrons."}, "notes": ["A Bader charge is not an oxidation state: in a salt it's usually smaller, and in an alloy it also counts how the atoms share the space.", "Our own script averages the atoms' charges, and gives any maximum of the density on a bond between two like atoms of a non-metal or metalloid to those atoms.", "Electrons between the atoms, as in an electride, count as an atom's unless the density has a maximum there."], "values": {"mean_charges_e": {"V": 1.09, "Ge": -0.38, "As": -0.7}, "mean_basin_volumes_Å3": {"V": 10.2, "Ge": 15.8, "As": 19.6}}, "structure": {"origin_choice": 2, "cell": {"a": 3.482, "c": 7.522}, "sites": [["V", "2c", 0.25, 0.25, 0.2606], ["Ge", "2a", 0.75, 0.25, 0], ["As", "2c", 0.25, 0.25, 0.6091]], "relaxed_in": "r²SCAN", "starting_structure": "a calculated one from the Alexandria database"}, "ground_state": {"method": "r²SCAN", "program": "our DFT code", "energy_above_hull_meV_per_atom": 164, "magnetic_order": "none"}, "run_times": {"this_property": ["Our DFT code, r²SCAN single point with Bader charges (6 atoms, 968 k-points): 26 s on 4 vCPUs (Intel Xeon)."]}}